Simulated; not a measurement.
{"formula": "Fe4Ir2InSi", "space_group": "P-4m2", "property": "optical response and colour of a metal", "method": {"name": "r²SCAN", "program": "dft", "known_error": "In our tests on 21 metals, its reflectance near 633 nm missed the measured one by 4 percentage points in the median, but by 19 to 28 in copper, TiN and AuAl₂, and in an earlier test by 38 in VN."}, "notes": ["The spectrum is that of independent particles, without local fields or spin–orbit coupling. The free electrons' damping isn't calculated, but taken as 0.1 eV. The transitions between bands are smeared by 0.1 eV, and their lifetimes, which would smooth peaks and dips, are left out.", "A reflectance is a flat surface's at normal incidence, and the colour is that of its mirror reflection in daylight. They and ε are means over polarisations. The film is free-standing and has that mean ε, and the sunlight is AM1.5G. The sphere is far smaller than the wavelength, and a value for a range is a mean over photon energy. The dip is the lowest clear local minimum from 390 to 750 nm, and its place is only rough.", "These are the figures of the magnetic order that is given, and can change much with that order. The plasma energy and colour can be far off if the moments are false.", "The lowest plasmon is taken as the first energy at which ε₁ rises through zero with an ε₂ under 2, or under 5 if that zero is sharp. The strongest peak of energy loss can lie far higher. Over 8 eV ε₁ often grazes zero, so the plasmon can be many eV wide, and another zero could have counted. Its energy hasn't been tested against measurement.", "The remaining notes are on the crystal's structure and ground state.", "r²SCAN puts the magnetic metals Cr, Fe and Co too low in energy beside many of their compounds, so one that has been made can seem unstable, most of all where that element is among its competing phases.", "r²SCAN can give a metal moments that are too large, or that the real one lacks, and can choose the wrong order."], "structure": {"cell": {"a": 4.136, "c": 6.296}, "sites": [["Fe", "1a", 0, 0, 0], ["Fe", "1c", 0.5, 0.5, 0.5], ["Fe", "2g", 0, 0.5, 0.2684], ["Ir", "2g", 0, 0.5, 0.7212], ["In", "1b", 0.5, 0.5, 0], ["Si", "1d", 0, 0, 0.5]], "relaxed_in": "r²SCAN", "starting_structure": "a calculated one from the Open Quantum Materials Database"}, "values": {"unscreened_plasma_energy_of_free_electrons_eV": 4.34, "polarisation_of_plasmon_and_onset": "none, as they are those of the mean ε", "lowest_plasmon_eV": 19.83, "interband_onset_eV": null, "reflectance_percent": {"450 nm": 47, "550 nm": 55, "633 nm": 59, "650 nm": 58}, "permittivity_at_633_nm": {"ε1": -2.3, "ε2": 24}, "dip_in_reflectance": {"wavelength_nm": 460, "reflectance_percent": 47}, "interband_ε2": {"0.5 eV": 67, "0.75 eV": 41, "1 eV": 25, "1.25 eV": 23, "1.5 eV": 23, "2 eV": 23, "3 eV": 14, "5 eV": 8.7}, "plasmonic_quality_−ε1/ε2_at_633_nm": 0.1, "colour_CIELAB": {"L*": 79, "a*": 1, "b*": 7, "C*": 7}, "sunlight_absorbed_by_an_opaque_piece_percent": 41, "daylight_through_a_10_nm_film_percent": 24, "width_of_hyperbolic_range_eV": 0.0, "absorption_of_a_small_sphere_in_water_um2_per_um3": {"400 to 700 nm": 15, "700 to 1350 nm": 5.6}, "mean_interband_ε2_from_800_to_2500_nm": 32}, "ground_state": {"method": "r²SCAN", "program": "dft", "energy_above_hull_meV_per_atom": 106, "magnetic_order": "ferromagnetic"}, "notes_on_the_results": {"notes": ["The free electrons' plasma energy is 4.34 eV (4.3 across c and 4.4 along c). The mean ε₁ first rises through zero at 1.39 eV, but with an ε₂ of 22 that is too damped to count as a plasmon. The lowest zero that is sharp, or has little loss, is the plasmon at 19.83 eV.", "The mean ε₂ of the transitions between bands is already over 1 at 0.3 eV, the lowest energy that is looked at, so no onset is given. A clear window, in which it stays under 1 just above the plasmon, is looked for only where the plasmon lies under 5 eV.", "At 633 nm, depending on the polarisation, it reflects 57% across c and 61% along c, a contrast of 3 points by the unrounded values.", "The absorption of a small sphere of it in water has no strong, clear peak between 0.5 and 5 eV, but rises to 54 μm² per μm³ by 5 eV. The sphere's plasmon needs ε₁ near −3.5 and a small ε₂.", "From 2.53 eV to 3.28 eV, ε₁ is negative for one polarisation and positive for another, and that is the widest of several such stretches. But to count as hyperbolic it has to be larger in size than ε₂ in both, and no such range is 0.05 eV wide. Within that stretch it comes nearest at 2.88 eV, where ε is 1.0 + 14i across c and −1.1 + 16i along c."]}, "run_times": {"this_property": ["r²SCAN single point with independent-particle optics (8 atoms, 810 k-points, 405-point k-mesh for the optics, 132 bands, k·p interpolation between the k-points, spin-polarised): 3.7 min on 4 vCPUs (AMD EPYC)."]}}